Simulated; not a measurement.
{"formula": "V5Se4S4", "space_group": "C2/m", "property": "magnetocrystalline anisotropy and orbital moments", "method": {"name": "r²SCAN with spin–orbit coupling, in the projected form, by second variation, without the spins' canting", "program": "dft", "known_error": "Our tests hardly cover such a crystal, and so don't give its error. r²SCAN has no unique form for spins that can tilt. On 60 random magnets with small cells, in the DFT code but with older PAW data and coarser k-meshes, the spin–orbit part in its multicollinear form, which we trust less, differed from the projected form's by a median of 21%, and had the other sign for 6."}, "notes": ["The anisotropy is for 0 K, and includes the dipolar energy. We haven't tested the orbital moments against measurements.", "An element's sites are numbered as they come in the structure.", "The remaining notes are on the crystal's structure and ground state.", "r²SCAN can choose the wrong magnetic order, or give one to a crystal that really has none."], "caution": "Some of these results are doubtful; see the notes after them.", "structure": {"cell": {"a": 11.494, "b": 7.071, "c": 8.253, "beta": 133.52}, "sites": [["V", "2a", 0, 0, 0], ["V", "4h", 0, 0.2145, 0.5], ["V", "4i", 0.2441, 0, 0.9592], ["Se", "4i", 0.2235, 0, 0.6484], ["Se", "4i", 0.3058, 0, 0.3269], ["S", "8j", 0.0528, 0.2401, 0.8405]], "relaxed_in": "r²SCAN", "starting_structure": "a calculated one, made by putting other elements into a structure from the Materials Project or the Crystallography Open Database and relaxing it with the learned potential PET-OMat"}, "values": {"anisotropy_constant_MJ_per_m3": 0.091, "anisotropy_energy_meV_per_magnetic_atom": 0.028, "easy_axis": "b", "hard_axis": "[1 0 −0.04]", "direction_is_clear_of_the_known_error": false, "spin_magnetisation_T": 0.43, "orbital_moments_μB": {"spins along b": {"V1": -0.021, "V2": -0.017, "V3": -0.013, "Se1": 0.007, "Se2": 0.006, "S": 0.002}, "spins along [0.51 0 1]": {"V1": -0.022, "V2": -0.01, "V3": -0.021, "Se1": 0.008, "Se2": 0.007, "S": 0.0}}}, "ground_state": {"method": "r²SCAN", "program": "dft", "energy_above_hull_meV_per_atom": 8, "magnetic_order": "ferromagnetic"}, "notes_on_the_results": {"notes": ["These values may be far off, even in sign, since it is an insulator whose V has 2 of one spin's d orbitals, and none of the other's, over 80% full.", "Spin–orbit coupling is added to the collinear state by second variation. In r²SCAN the spin moments within atomic spheres are V1 1.84, V2 1.62, V3 1.65, Se1 −0.13, Se2 −0.11, S −0.09 μB. Without spin–orbit coupling, and on a rough k-mesh, the gap is about 0.2 eV.", "The easiest direction comes out as b. Spins along [0.51 0 1] cost 0.0275 meV per magnetic atom more, and along [1 0 −0.04], the hardest, 0.1118. The barrier between the first two is K = 0.091 MJ/m³, to within about 0.004 from the k-points and their smearing. K is less than semilocal functionals usually miss by in an insulator, so which direction is easier isn't settled.", "In meV per magnetic atom, the energy along [0.51 0 1] less that along b is made of +0.0279 from spin–orbit coupling in second variation and −0.0004 from the dipolar fields between the atoms (without a sample's shape). Half the change in each element's spin–orbit energy is V +0.0106, Se +0.0081, S +0.0081. That splits what two elements cause together equally between them, and would add up to the first part if second order were exact.", "Orbital moments are means over a site's atoms, projected on orthogonalised (Löwdin) atomic orbitals, in second variation, and positive where parallel to the atom's spin.", "The anisotropy field 2|K|/M would be 0.53 T and the hardness 0.78, but no field, magnetic hardness or energy product is given as a value, since K's sign isn't settled.", "The dipolar part is summed over the spin density of the run without spin–orbit coupling. It leaves out each atom's field on itself, taking an atom to be all the points that lie nearest to it. With touching spheres as the atoms, it would be −0.0002 meV per magnetic atom, in place of −0.0004.", "In its projected form, r²SCAN sees the spin density only along the direction that is being tested, so a tilt of the spins away from that direction has no exchange field. Symmetry lets the spins cant when they lie along some of these directions. The projected form leaves out the energy of that canting, which can exceed the whole anisotropy, and reverse its sign. Second variation in the multicollinear form, which includes canting but can also give an ion a false anisotropy, above all one of spin ½, would make the whole energy along [0.51 0 1] less that along b +0.0268 meV per magnetic atom, in place of +0.0275.", "The finest k-mesh has 512 points, with a smearing of 0.05 eV. The directions are compared by their free energies at that smearing. The PAW data and the cutoff, of 495 eV, are the defaults of the DFT code.", "The remaining notes are on the crystal's structure and ground state.", "Calculated moments can open a gap as narrow as this crystal's in one that is really a metal, as r²SCAN's do in TaSe₂, though a real gap may also be wider."]}, "run_times": {"this_property": ["r²SCAN single point (13 atoms, 4×4×4 k-mesh, spin-polarised): 25 s on 4 vCPUs (Intel Xeon).", "NumPy and SciPy, dipolar sum over the spin density: 10 s on 4 vCPUs (Intel Xeon).", "r²SCAN single point with force-theorem magnetic anisotropy, continued from the converged state, 2 runs (13 atoms, 4×4×4 k-mesh, 8×8×8 k-mesh for the non-self-consistent bands, spin-polarised): 3.4 to 4.6 min each on 4 vCPUs (Intel Xeon).", "Together these used 34 vCPU-minutes."]}}